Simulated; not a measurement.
{"formula": "Ba3ReO5Cl2", "space_group": "Cmcm", "property": "Bader charges", "method": {"name": "r²SCAN, with Bader's analysis of the density", "program": "our DFT code", "known_error": "In our tests on over 100 crystals, our DFT code's and VASP's mean charges of an element differed by 0.01 e in the median, and by about 0.3 e at most, in perchlorates, where our DFT code's match a calculation with all the electrons."}, "notes": ["Sites are numbered by element in the order of the structure's list, and are given only where an element's atoms differ by 0.05 e or more.", "A Bader charge is not an oxidation state: in a salt it's usually smaller, and in an alloy it also counts how the atoms share the space.", "Our own script averages the atoms' charges, and gives any maximum of the density on a bond between two like atoms of a non-metal or metalloid to those atoms.", "The values leave out spin–orbit coupling.", "The remaining notes are on the crystal's structure and ground state.", "The magnetic orders were compared without spin–orbit coupling, which is strong on Re, and can change which is lowest.", "r²SCAN can choose the wrong magnetic order, or give one to a crystal that really has none."], "caution": "The crystal's structure or ground state is in some doubt; see the notes after the results.", "values": {"mean_charges_e": {"Ba": 1.61, "Re": 2.7, "O": -1.18, "Cl": -0.83}, "charges_of_unlike_sites_e": {"O1": -0.96, "O2": -1.23}, "mean_basin_volumes_Å3": {"Ba": 25.9, "Re": 11.3, "O": 15.5, "Cl": 33.2}}, "structure": {"cell": {"a": 5.808, "b": 13.97, "c": 11.478}, "sites": [["Ba", "4c", 0, 0.0986, 0.25], ["Ba", "8f", 0, 0.3477, 0.0422], ["Re", "4c", 0, 0.763, 0.25], ["O", "4c", 0, 0.8854, 0.25], ["O", "16h", 0.2217, 0.2771, 0.6374], ["Cl", "4a", 0, 0, 0], ["Cl", "4c", 0, 0.506, 0.25]], "relaxed_in": "r²SCAN", "starting_structure": "a calculated one from the Open Quantum Materials Database"}, "ground_state": {"method": "r²SCAN", "program": "our DFT code", "energy_above_hull_meV_per_atom": 0, "magnetic_order": "antiferromagnetic"}, "notes_on_the_results": {"notes": ["The remaining notes are on the crystal's structure and ground state.", "Without a U, the gap in r²SCAN of a compound with moments on an open d shell can be several times too narrow."]}, "run_times": {"this_property": ["Our DFT code, r²SCAN single point with Bader charges (44 atoms, 48 k-points, spin-polarised): 2.0 min on 16 vCPUs (Intel Xeon)."]}}